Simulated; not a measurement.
{"formula": "SrH2", "space_group": "P6_3/mmc", "property": "electric field gradients and quadrupole couplings", "method": {"name": "r²SCAN", "program": "dft", "known_error": "In our tests on 74 crystals, 83 quadrupole couplings of various elements lay typically 10% from the measured ones, and within 25% four times in five, though small ones can be far off."}, "notes": ["The gradients are for atoms at rest. Vzz is the tensor's principal value of largest size. A coupling is the size of eQVzz/h, for the isotope's tabulated quadrupole moment Q (Stone, IAEA, INDC(NDS)-0833, 2021). A site's number counts its element's sites in the structure's order.", "Our tests had no ²H.", "The remaining notes are on the crystal's structure and ground state.", "A real form can lie above another if it is made at high pressure or temperature. DFT can also misrank two forms, as r²SCAN puts rutile above anatase, and hcp Co above bcc.", "The gap in r²SCAN is typically 20 to 30% too narrow, by our tests."], "structure": {"cell": {"a": 4.107, "c": 5.698}, "sites": [["Sr", "2c", "1/3", "2/3", 0.25], ["H", "2a", 0, 0, 0], ["H", "2d", "1/3", "2/3", 0.75]], "relaxed_in": "r²SCAN", "starting_structure": "a calculated one from the Materials Project"}, "values": {"sites": {"Sr": {"Vzz_1e21_V_per_m2": 8.76, "asymmetry": 0.0, "isotope": "87Sr", "quadrupole_coupling_size_MHz": 64.6, "highest_NQR_line_MHz": 10.8}, "H1": {"Vzz_1e21_V_per_m2": -0.05, "asymmetry": 0.0, "Vzz_axis": "along c (towards a neighbouring H)", "isotope": "2H", "quadrupole_coupling_size_MHz": 0.0035, "highest_NQR_line_MHz": 0.0026}, "H2": {"Vzz_1e21_V_per_m2": -0.196, "asymmetry": 0.0, "Vzz_axis": "along c", "isotope": "2H", "quadrupole_coupling_size_MHz": 0.014, "highest_NQR_line_MHz": 0.01}}}, "ground_state": {"method": "r²SCAN", "program": "dft", "energy_above_hull_meV_per_atom": 45, "magnetic_order": "none"}, "notes_on_the_results": {"notes": ["The remaining notes are on the crystal's structure and ground state.", "The crystal lies 45 meV per atom above another structure of this formula, a measured one (COD 4030810) in space group Pnma."]}, "run_times": {"this_property": ["r²SCAN single point with electric field gradients (6 atoms, 567 k-points): 3 s on 4 vCPUs (AMD EPYC)."]}}